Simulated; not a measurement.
{"formula": "Pd3CrTe8", "space_group": "C2/m", "property": "Bader charges", "method": {"name": "r²SCAN+rVV10, with Bader's analysis of the density", "program": "our DFT code", "known_error": "In our tests on over 100 crystals, our DFT code's and VASP's mean charges of an element differed by 0.01 e in the median, and by about 0.3 e at most, in perchlorates, where our DFT code's match a calculation with all the electrons."}, "notes": ["Sites are numbered by element in the order of the structure's list, and are given only where an element's atoms differ by 0.05 e or more.", "A Bader charge is not an oxidation state: in a salt it's usually smaller, and in an alloy it also counts how the atoms share the space.", "Our own script averages the atoms' charges, and gives any maximum of the density on a bond between two like atoms of a non-metal or metalloid to those atoms.", "Electrons between the atoms, as in an electride, count as an atom's unless the density has a maximum there.", "The values leave out spin–orbit coupling.", "The remaining notes are on the crystal's structure and ground state.", "r²SCAN+rVV10 can give a metal moments that are too large, or that the real one lacks, and can choose the wrong order."], "values": {"mean_charges_e": {"Pd": -0.15, "Cr": 0.94, "Te": -0.06}, "charges_of_unlike_sites_e": {"Te1": 0.09, "Te2": -0.09, "Te3": -0.12}, "mean_basin_volumes_Å3": {"Pd": 18.2, "Cr": 12.2, "Te": 29.1}}, "structure": {"cell": {"a": 10.67, "b": 8.068, "c": 8.751, "beta": 127.24}, "sites": [["Pd", "2a", 0, 0, 0], ["Pd", "4f", 0.25, 0.25, 0.5], ["Cr", "2b", 0, 0.5, 0], ["Te", "4i", 0.0398, 0, 0.336], ["Te", "4i", 0.4583, 0, 0.6647], ["Te", "8j", 0.2142, 0.2503, 0.1621]], "relaxed_in": "r²SCAN+rVV10", "starting_structure": "a calculated one from the Alexandria database"}, "ground_state": {"method": "r²SCAN+rVV10", "program": "our DFT code", "energy_above_hull_meV_per_atom": 12, "magnetic_order": "antiferromagnetic"}, "run_times": {"this_property": ["Our DFT code, r²SCAN+rVV10 single point with Bader charges (24 atoms, 144 k-points, spin-polarised): 2.1 min on 16 vCPUs (AMD EPYC)."]}}